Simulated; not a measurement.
{"formula": "Rh5AuIn4", "space_group": "P4/mmm", "property": "band gap", "method": {"name": "HSE06, without phonons or spin–orbit coupling", "program": "dft", "known_error": "In our tests HSE06 closed several narrow gaps, of up to 0.3 eV, and an optical one of 0.75 eV. A zero can also be false where the real crystal has a lower symmetry."}, "structure": {"cell": {"a": 3.203, "c": 15.898}, "sites": [["Rh", "1a", 0, 0, 0], ["Rh", "2g", 0, 0, 0.1996], ["Rh", "2g", 0, 0, 0.3972], ["Au", "1d", 0.5, 0.5, 0.5], ["In", "2h", 0.5, 0.5, 0.1014], ["In", "2h", 0.5, 0.5, 0.3049]], "relaxed_in": "r²SCAN", "starting_structure": "a calculated one from the Alexandria database"}, "values": {"band_gap_eV": 0.0, "band_gap_with_spin_orbit_eV": null}, "ground_state": {"method": "r²SCAN", "program": "dft", "energy_above_hull_meV_per_atom": 38, "band_gap_eV": 0.0, "band_gap_with_spin_orbit_eV": 0.0, "magnetic_order": "none"}, "notes_on_the_results": {"notes": ["HSE06 with spin–orbit coupling wasn't run, since so plain a metal would have no gap with it either."]}, "run_times": {"this_property": ["HSE06 single point with band energies (10 atoms, 98 k-points, bands at 10 k-points): 20 s on 16 vCPUs (AMD EPYC)."]}}